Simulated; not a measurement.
{"film": "amorphous In–Ga oxide (In:Ga = 1:5)", "defect": "one N in place of an O", "series": "N atoms in place of O in amorphous In–Ga oxide (In:Ga = 1:5), from site to site", "method": "Plane-wave PAW DFT in our DFT code, at the one k-point (¼, ¼, ¼) and at the film's own fixed lattice. r²SCAN found the structures, with the middle of a smooth cutoff at 330 eV in the searches and then at 540 eV. HSE06, DD-PBE0 and HISS are single points at those structures, at 510 eV. DD-PBE0 has 1/ε∞ = 0.298 of exact exchange, by the film's calculated ε∞, and HISS is a double range-separated hybrid. An even number of electrons was relaxed without spin, and then tested for a lower magnetic state in r²SCAN, but not in the hybrids. \"HSE06, relaxed\" is no single point, but has each structure converged again in HSE06. At each charge DFT relaxed starting structures about the site. Where a first round of those gave a form of the wanted sort, with an even number of electrons, a learned potential proposed more. The lowest form of that sort was taken, which needn't be the lowest in the cell. Where hops were searched, it then settled, step by step, into any lower minimum that it reaches with its charge kept, either over less than 0.2 eV or, if that minimum is no hop away, by a way no higher than its lowest hop. The film wasn't annealed about it. At −1 it's the ion N³⁻ at the chosen O's site, or within 2.5 Å of it. At 0 that N has one hole, and at +1 it's bonded to a neighbouring O, wherever the two then lie. A lone N with two holes, or one that is bonded to several O, wasn't searched. A single hole counts as trapped if two atoms have at least 0.45 of its spin in r²SCAN, by Hirshfeld's moments. r²SCAN tends to spread a hole, and to distort the film too little about it. It may find none where a hybrid would, and the hybrids' single points may bind one too weakly. That, or a missed form, would make the correlation energy U too low. A formation energy has the Fermi level at the same method's conduction edge, counts N from ½N₂ and O from ½O₂ at rest, and has Kumagai and Oba's correction for a charge's images. A level (q/q′) is the Fermi level at which those charges' lowest forms tie. Unless they say otherwise, levels are counted from the same method's conduction edge in the perfect cell, with its atoms at rest, so a positive one is in the band. The valence edge is that cell's highest filled level, and a level under it means that the holes would rather be in the band. Two charges' forms may lie at different places, and what is calculated from both then includes the energy of that move. The edges are from a 2×2×2 mesh through Γ. Electrons that spread over more than a quarter of the atoms are the band's, and give no value. Atoms' charges and spins, lengths and harmonic wavenumbers are r²SCAN's, the last with all but the defect's own atoms held. A free energy adds the ideal gases, those atoms' modes and an O₂'s spin states, less the chosen O's three modes for each O of the film that those atoms include or replace, and no other change in the film's vibrations or edges. To see whether the glass itself had relaxed, each of r²SCAN's forms was undone and relaxed, which can miss a gain. A form one hop away wasn't, and may include one. It's the end of a hop that was recorded, and others may end lower. In, Ga and Zn count as bonded to O, F or N within 2.65, 2.35 and 2.5 Å, and to Cl within 0.35 more. Two anions are bonded within 2.1 Å, or 2.3 with Cl. A metal's count of O leaves out an added O₂. Its bond to O is broken or made if it passes that length by 0.15 Å on both sides. Coordinates are in Å from the middle of the defect's anions, or from the O that has most of a lone hole, as are a form's distances to the chosen site and to other forms. The film's change leaves out any atom that is added or taken out, with its bonds.", "film's_making": "The film is modelled by 8 cubic, periodic and stoichiometric cells of 180 atoms, with no surface and no hydrogen of their own. A learned potential cooled each from a melt, at 10 K/ps from 1,900 to 700 K, at no pressure. r²SCAN relaxed the cells to zero pressure, though a cube keeps a shear stress of about 1 GPa, and aged them: it put a vacancy (neutral, and +2) or a proton at each O, or a hydride beside each metal atom, relaxed, undid that and relaxed again, and kept any form that was over 0.04 eV lower with no O–O or metal–metal bond. A wider search can still find lower ones. A sputtered or ALD film isn't made so, and its structure may differ.", "known_errors": "At 30 sites of ten such defects in three compositions, r²SCAN's search was repeated with up to twice the starts and other random shakes. Of their 55 forms, 51 kept their energy within 0.05 eV. The other four differed by 0.3 to 0.5 eV (20 to 35% of r²SCAN's mean gap), two each way, so a search can miss a lower form. In cells four times as large, relaxed again in r²SCAN at the lower cutoff and with no new search, 55 formation energies moved by 0.13 eV, and 39 levels by 0.12 (root mean squares; both about 9% of that gap). Those of charged added O, of two holes and of two trapped electrons moved by up to 0.5. At the same structures, 16 r²SCAN levels differed in VASP by 0.04 eV, and 47 formation energies by 0.08 (root mean squares; 3 and 6% of that gap). From each method's conduction edge, 27 two-electron levels of added O, and of N, F or Cl in an O's place, lay on average 0.60 eV higher in r²SCAN than in the RPA with G₀W₀'s edge, and 0.42 higher in HSE06 (20 and 14% of G₀W₀'s gap). DD-PBE0's and HISS's differed from the RPA's by 2 and 4% of it (root mean squares).", "lab_check": "No energy or level of this defect in an amorphous film was compared with a measurement, so those and their trends with composition are unchecked. In crystals, the enthalpies of making Zn₃N₂, GaN and InN from their metals' oxides and N₂, with O₂ given off, were compared with measured ones, at 298 K and with r²SCAN's harmonic modes. HSE06's were 8% too low (0.39 eV for each N; a root mean square), which misses our bar of 0.2 eV, DD-PBE0's 8%, r²SCAN's 6% and HISS's 3%. HSE06's changes between metals were off by 22% of the measured changes, within our bar of 50%. In crystalline ZnO, the (0/−1) level's depth under the conduction edge was compared with a measured optical threshold. HSE06's was 45% too shallow (0.95 eV), which misses our bar of 0.3 eV, r²SCAN's 72%, DD-PBE0's 30% and HISS's 27%, though a threshold can overstate a level's depth. There HSE06 puts most of the neutral form's hole on N, as is observed. The level's change between oxides is unchecked. HSE06's gap of amorphous InGaZnO₄ is 21% under measured ones, and DD-PBE0's and HISS's are 8 to 9% over.", "cell": {"atoms": "In12 Ga60 O108", "side_Å": 12.96, "film's_density_g/cm³": 5.5}, "site": "cell 5, site 119 (InGa2), an O that was chosen at random, apart from its cell's others", "that_O_in_the_perfect_film": {"its_metals_(and_how_many_O_each_has)": "Ga at 1.83 Å (4 O), Ga at 1.85 Å (4 O), In at 2.13 Å (6 O)", "Bader_charge_e": -1.29, "electron's_potential_energy_over_the_mean_at_O_eV": -0.13, "atoms_within_3.5_Å_of_it_xyz": "O 0.00 0.00 0.00; Ga 1.67 -0.30 0.68; Ga -0.54 1.61 -0.73; In -1.58 -0.83 1.15; O -2.59 0.07 -0.52; O -0.05 -1.68 2.39; O 1.71 0.60 2.33; O 2.91 0.57 -0.42; O 0.90 2.66 -1.17; O -1.61 2.55 0.55; O -1.09 0.80 2.79; O 0.91 0.19 -2.98; O 2.69 -1.83 0.51"}, "cell's_gap_eV": {"r²SCAN": 2.15, "HSE06": 3.26, "DD-PBE0": 4.45, "HISS": 4.27, "HSE06, relaxed": 3.32}, "calculated_static_permittivity_in_the_correction": 11.8, "charges": [{"charge": "+1", "starting_structures": "33", "it_is": "N bonded to an O", "bonds": ["O–N at 1.528 Å"], "its_anions": [{"atom": "O", "its_metals_(and_how_many_O_each_has)": "Ga at 1.91 Å (5 O)", "Bader_charge_e": -0.86}, {"atom": "N", "its_metals_(and_how_many_O_each_has)": "Ga at 1.91 Å (3 O), Ga at 1.92 Å (3 O), In at 2.32 Å (5 O)", "Bader_charge_e": -0.92}], "from_the_chosen_site_Å": 1.22, "film's_change": {"furthest_move": "O by 1.22 Å", "move_over_0.5_Å": "1 O", "bonds_broken": "4 Ga–O", "bonds_made": "2 Ga–O"}, "atoms_within_3.5_Å_xyz": "O 0.22 -0.07 -0.73; N -0.22 0.07 0.73; Ga -0.79 1.86 0.41; Ga 1.38 -0.17 1.75; Ga -0.67 -1.04 -2.11; O 2.69 0.74 0.76; In -1.84 -0.72 2.19; O 0.65 2.91 -0.05; O -3.01 0.14 0.66; O -1.57 -2.42 -1.31; O -1.75 2.49 -1.06; In 2.37 2.01 -0.85; O 1.19 -1.91 -2.51; O -2.55 0.04 -2.22; O 2.41 -1.72 1.67", "its_own_atoms'_wavenumbers_cm⁻¹": [772, 672, 552, 439, 267, 180], "highest_filled_Kohn–Sham_level,_where_it's_over_the_valence_edge_and_lies_at_the_defect,_from_the_conduction_edge_eV": {"r²SCAN": -1.9, "HSE06": -2.91, "DD-PBE0": -4.06, "HISS": -3.83, "HSE06, relaxed": -2.84}, "formation_energy_eV": {"r²SCAN": 6.1, "HSE06": 6.35, "DD-PBE0": 6.96, "HISS": 7.16, "HSE06, relaxed": 6.39}, "of_which_the_images'_correction_in_r²SCAN_eV": 0.09, "to_add_for_a_free_energy_eV": {"against": "1 bar of N₂ and 0.2 bar of O₂", "100 °C": -0.1}}, {"charge": "0", "starting_structures": "7, of which 1 shared their charge with a band, or had no bond to hold it", "its_anions": [{"atom": "N", "its_metals_(and_how_many_O_each_has)": "Ga at 1.87 Å (3 O), Ga at 1.89 Å (3 O), In at 2.14 Å (5 O)", "Bader_charge_e": -1.13, "spin": 0.78}], "atoms_with_at_least_0.1_of_the_hole's_spin": [{"atom": "N", "its_metals_(and_how_many_O_each_has)": "Ga at 1.87 Å (3 O), Ga at 1.89 Å (3 O), In at 2.14 Å (5 O)", "Bader_charge_e": -1.13, "spin": 0.78, "is_the_defect's_own_atom": true}], "from_the_chosen_site_Å": 0.08, "film's_change": {"furthest_move": "O by 0.11 Å"}, "atoms_within_3.5_Å_xyz": "N 0.00 0.00 0.00; Ga 1.73 -0.35 0.62; Ga -0.49 1.65 -0.79; In -1.60 -0.94 1.07; O -2.67 -0.06 -0.58; O 1.74 0.52 2.29; O -0.08 -1.77 2.37; O -1.05 0.74 2.70; O -1.60 2.53 0.49; O 2.96 0.53 -0.48; O 0.88 0.12 -2.98; O 0.94 2.70 -1.25; O 2.72 -1.89 0.45", "formation_energy_eV": {"r²SCAN": 4.55, "HSE06": 4.61, "DD-PBE0": 4.6, "HISS": 4.65, "HSE06, relaxed": 4.6}}, {"charge": "−1", "starting_structures": "21", "it_is": "a nitride ion", "its_anions": [{"atom": "N", "its_metals_(and_how_many_O_each_has)": "Ga at 1.82 Å (3 O), Ga at 1.83 Å (3 O), In at 2.07 Å (5 O)", "Bader_charge_e": -1.55}], "from_the_chosen_site_Å": 0.2, "film's_change": {"furthest_move": "O by 0.23 Å"}, "atoms_within_3.5_Å_xyz": "N 0.00 0.00 0.00; Ga 1.65 -0.21 0.74; Ga -0.40 1.70 -0.55; In -1.50 -0.75 1.21; O -2.74 0.09 -0.36; O -0.05 -1.61 2.59; O 0.99 0.35 -2.88; O 3.00 0.69 -0.26; O 1.76 0.67 2.46; O -1.53 2.65 0.73; O 1.01 2.83 -1.02; Ga -0.41 -0.77 -3.14; O 2.76 -1.72 0.67; O -1.04 0.91 3.10; O -1.10 -2.29 -2.32; O -1.40 2.45 -1.99", "its_own_atoms'_wavenumbers_cm⁻¹": [779, 690, 331], "highest_filled_Kohn–Sham_level,_where_it's_over_the_valence_edge_and_lies_at_the_defect,_from_the_conduction_edge_eV": {"r²SCAN": -0.9, "HSE06": -1.8, "DD-PBE0": -2.92, "HISS": -2.61, "HSE06, relaxed": -1.86}, "formation_energy_eV": {"r²SCAN": 3.81, "HSE06": 3.56, "DD-PBE0": 3.09, "HISS": 3.3, "HSE06, relaxed": 3.51}, "of_which_the_images'_correction_in_r²SCAN_eV": 0.13, "to_add_for_a_free_energy_eV": {"against": "1 bar of N₂ and 0.2 bar of O₂", "100 °C": -0.05}}], "between_the_charges'_forms_in_r²SCAN_Å": {"+1 and 0": 1.3, "+1 and −1": 1.1, "0 and −1": 0.3}, "levels_from_the_conduction_edge_eV": {"(+1/−1)": {"r²SCAN": -1.14, "HSE06": -1.4, "DD-PBE0": -1.94, "HISS": -1.93, "HSE06, relaxed": -1.44}, "(+1/0)": {"r²SCAN": -1.55, "HSE06": -1.74, "DD-PBE0": -2.36, "HISS": -2.51, "HSE06, relaxed": -1.78}, "(0/−1)": {"r²SCAN": -0.73, "HSE06": -1.05, "DD-PBE0": -1.51, "HISS": -1.35, "HSE06, relaxed": -1.09}}, "those_levels_over_the_valence_edge_eV": {"(+1/−1)": {"r²SCAN": 1.01, "HSE06": 1.87, "DD-PBE0": 2.52, "HISS": 2.34, "HSE06, relaxed": 1.88}, "(+1/0)": {"r²SCAN": 0.6, "HSE06": 1.52, "DD-PBE0": 2.1, "HISS": 1.76, "HSE06, relaxed": 1.54}, "(0/−1)": {"r²SCAN": 1.42, "HSE06": 2.21, "DD-PBE0": 2.94, "HISS": 2.92, "HSE06, relaxed": 2.23}}, "correlation_energy_U,_the_second_electron's_level_less_the_first's_eV": {"r²SCAN": 0.82, "HSE06": 0.69, "DD-PBE0": 0.84, "HISS": 1.16, "HSE06, relaxed": 0.69}, "stablest_of_these_charges_at_the_conduction_edge,_before_any_hop": {"r²SCAN": "−1", "HSE06": "−1", "DD-PBE0": "−1", "HISS": "−1", "HSE06, relaxed": "−1"}, "those_methods_agree_on_it": true, "formation_energy_of_this_site's_bare_vacancy,_before_any_settling_elsewhere,_by_charge_eV": {"+2": {"r²SCAN": 5.99, "HSE06": 6.29, "DD-PBE0": 7.34, "HISS": 7.42, "HSE06, relaxed": 6.37}, "0": {"r²SCAN": 4.28, "HSE06": 4.12, "DD-PBE0": 4.23, "HISS": 4.59, "HSE06, relaxed": 4.11}}, "energy_of_filling_it_from_½N₂,_with_electrons_at_the_conduction_edge_eV": {"from charge 0 to −1": {"r²SCAN": -0.47, "HSE06": -0.56, "DD-PBE0": -1.13, "HISS": -1.29, "HSE06, relaxed": -0.6}, "from charge +2 to −1": {"r²SCAN": -2.17, "HSE06": -2.74, "DD-PBE0": -4.25, "HISS": -4.12, "HSE06, relaxed": -2.86}}, "note_on_the_runs": "A run of rough relaxations has up to four, with the time of all and the steps of the longest.", "run_times": ["rough r²SCAN relaxations of a search, in our DFT code, 25 runs (180 atoms): 76 to 1,690 s each on 4 vCPUs (AMD EPYC, Intel Xeon).", "relaxations with a learned potential, and not DFT, 2 runs (180 atoms): 9 to 10 s each on one shared H100.", "r²SCAN relaxation and single point, in our DFT code, 4 runs (180 atoms): 201 to 644 s each on 8 vCPUs (AMD EPYC, Intel Xeon).", "single points in HSE06, DD-PBE0, HISS, with the search for lower states, in our DFT code, 4 runs (180 atoms): 40 to 138 s each on one H100.", "HSE06 relaxation and single point, in our DFT code, 4 runs (180 atoms): 22 to 49 s each on one H100.", "r²SCAN force constants by finite differences, in our DFT code, 3 runs (180 atoms): 261 to 874 s each on 8 vCPUs (AMD EPYC, Intel Xeon).", "the molecule N₂ in each method, with its modes, in our DFT code (2 atoms): 297 s on 8 vCPUs (AMD EPYC).", "the molecule O₂ in each method, in our DFT code (2 atoms): 52 s on one H200.", "rough r²SCAN relaxations of a search, in our DFT code (180 atoms): 43 s on 8 vCPUs (AMD EPYC).", "single points in r²SCAN, HSE06, DD-PBE0, HISS, with the search for lower states, in our DFT code (180 atoms): 133 s on one H100.", "single points in HSE06, with the search for lower states, in our DFT code (180 atoms): 40 s on one H100."]}